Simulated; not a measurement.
{"material": "amorphous Zr₆₂Nb₂₄Hf₁₄ oxide", "nominal_atomic_percent": {"Hf": 4.49, "Nb": 7.69, "O": 67.95, "Zr": 19.87}, "how_its_cells_were_made": "The learned potential PET-MAD-S 1.6 cooled 6 melts of about 102 atoms (starting temperature 3600 to 4400 K) at 79 to 97 K/ps, with its pressure corrected to DFT's, to 45% of their starting temperature, and then to 300 K in a few ps. VASP, in r²SCAN+rVV10 without spin, then relaxed each glass's atoms and volume at 0 K. Springs kept the hot anions from pairing. So fast a quench leaves more disorder than a real glass has, and the composition may really crystallise or unmix.", "cells": 6, "density": {"method": "The volume that VASP's r²SCAN+rVV10 gave after the learned potential's quench.", "known_error": "It was 4% from the measured density (root mean square) in 45 oxide glasses and dense films.", "g_per_cm3": 5.85}, "thermal_conductivity": {"method": "Calculated by the harmonic theory of Allen and Feldman, in r²SCAN+rVV10 without spin, by our plane-wave PAW DFT code. That relaxed each cell's atoms again at its volume, to 0.003 eV/Å, and found its force constants by perturbation theory, at 500 eV and Γ. They were interpolated to 4×4×4 wavevectors, with the long-ranged forces of the Born charges. A mode's diffusivity sums its couplings to the others by the heat flux, and we gave that sum's delta function a Gaussian's standard deviation of 1.1 to 1.2 meV, which is four spacings of the lower half of the modes. The modes have Bose–Einstein statistics, and the structure is frozen at every temperature. Anharmonicity, the long free paths of sound waves, any electrons' heat and a film's interfaces are left out.", "known_error": "It usually reads low, and it failed its check on films. For about 55 bulk oxide glasses at room temperature, it gave a median 0.8 of the measured value, and 0.65 to 1.1 for eight in ten. About a quarter of those were measured as diffusivities, which we multiplied by our own heat capacities. For 19 oxide and nitride films the median was 0.8 too, but that range was 0.5 to 1.6, and it predicted the changes between one laboratory's films no better than assuming none. In–Zn and In–Ga–Zn oxides read 0.45 to 0.75, and no oxide of Hf or Zr could be checked. Other temperatures are nearly unchecked, and the cold values can be much lower still, as Si₃N₄'s was at 100 K.", "numerical_tests": "In tests on three to fourteen oxide cells each, other k-points, a higher cutoff or HSE06 moved the value at 300 K by under 2%. Twice the atoms moved Al₂O₃'s by 2%, and SiO₂'s by −1 ± 8%. VASP's force constants, with our own sum, agreed within 3% in two cells.", "cautions": ["Some of these results are doubtful; see the notes after them."], "at_300_k_w_per_m_k": 0.953, "its_standard_error_over_the_cells": 0.01, "by_cell_at_300_k_w_per_m_k": {"1": 0.909, "2": 0.947, "3": 0.969, "4": 0.947, "5": 1.01, "6": 0.934}, "thermal_diffusivity_at_300_k_mm2_per_s": 0.383, "by_temperature_w_per_m_k": {"100 K": 0.452, "150 K": 0.643, "200 K": 0.783, "250 K": 0.882, "300 K": 0.953, "400 K": 1.04, "500 K": 1.09, "600 K": 1.12}, "notes_on_the_results": {"cautions": ["In cell 5, some interpolated modes away from Γ are imaginary, and are left out.", "In cell 5, halving or doubling the Gaussian changes the value at 100 K by 11%."]}}, "minimum_thermal_conductivity": {"method": "Cahill and Pohl's formula, for comparison, with the speeds of sound from Voigt's averages of VASP's r²SCAN+rVV10 elastic constants. For those a learned potential proposed how the ions follow a strain.", "known_error": "For about 75 oxides and nitrides, the value at 300 K was a median 1.0 times the measured one, and 0.7 to 1.6 for eight in ten. Such cells' Young's moduli average about a fifth under the measured ones, so the speeds are probably a tenth low.", "longitudinal_and_transverse_speeds_km_per_s": [5.54, 2.92], "at_300_k_w_per_m_k": 1.0, "at_high_temperature_w_per_m_k": 1.2}, "thermodynamics": {"method": "Our harmonic sums over the same r²SCAN+rVV10 modes of our DFT code, at constant volume.", "known_error": "They weren't checked against measurements. They leave out anharmonicity, expansion, the glass transition and the configurational entropy.", "heat_capacity_j_per_g_k": {"100 K": 0.164, "150 K": 0.258, "200 K": 0.331, "250 K": 0.385, "300 K": 0.425, "400 K": 0.475, "500 K": 0.504, "600 K": 0.521}, "vibrational_entropy_at_300_k_j_per_k_and_mole_of_atoms": 18.8, "zero_point_energy_mev_per_atom": 69.6}, "vibrations": {"method": "Our sums over the same harmonic r²SCAN+rVV10 modes and Allen–Feldman diffusivities of our DFT code, with the cells pooled. A participation ratio is 1 where all atoms share a mode's energy equally.", "known_error": "They weren't checked against measurements. In four cells of various glasses, VASP's wavenumbers agreed within about 5 cm⁻¹ (root mean square). So small a cell describes the lowest band poorly, and overstates a localised mode's participation ratio.", "columns": ["per cent of the modes", "their mean diffusivity in mm²/s", "per cent of the conductivity at 300 K", "their mean participation ratio at Γ", "per cent of the infrared intensity at Γ, by the Born charges of every cell"], "by_wavenumber_per_cm": {"0 to 50": [1.2, 1.182, 5.0, 0.16, 0.1], "50 to 100": [5.7, 0.589, 11.6, 0.26, 0.9], "100 to 150": [8.6, 0.469, 13.5, 0.3, 1.7], "150 to 200": [8.8, 0.438, 12.6, 0.38, 3.4], "200 to 250": [8.9, 0.393, 11.0, 0.42, 7.1], "250 to 300": [8.9, 0.343, 9.2, 0.44, 10.5], "300 to 350": [8.2, 0.313, 7.3, 0.43, 12.8], "350 to 400": [7.3, 0.304, 6.0, 0.42, 11.9], "400 to 450": [7.6, 0.3, 5.7, 0.38, 13.5], "450 to 500": [7.2, 0.31, 5.1, 0.35, 10.9], "500 to 550": [6.4, 0.297, 4.0, 0.33, 8.3], "550 to 600": [5.6, 0.291, 3.1, 0.28, 6.1], "600 to 650": [4.1, 0.28, 2.0, 0.28, 4.0], "650 to 700": [2.8, 0.293, 1.3, 0.29, 2.5], "700 to 750": [3.1, 0.3, 1.3, 0.26, 1.9], "750 to 800": [2.6, 0.257, 0.8, 0.19, 1.6], "800 to 850": [1.5, 0.199, 0.3, 0.11, 1.3], "850 to 900": [1.0, 0.107, 0.1, 0.05, 1.1], "900 to 950": [0.3, 0.063, 0.0, 0.03, 0.5]}}, "dielectric_response": {"method": "Perturbation theory in r²SCAN+rVV10 by our DFT code, on a shifted 2×2×2 mesh, with the ions' part from the harmonic modes at Γ. One soft mode can dominate that part in a cell, so these are medians over every cell.", "known_error": "These weren't themselves checked against measurements. In 356 oxide cells both constants were a median 2% above those of a method in VASP, whose static constant erred by about 25% against measured oxides. That one was 1.6 to 1.8 times too high for five of nine films with much La or Zr, and only 0.4 to 0.6 of the four highest measured constants, those of Nb₂O₅, SrTa₂O₆, LaLuO₃ and a bismuth borate.", "electronic_dielectric_constant": 4.79, "static_dielectric_constant": 24.4, "mean_born_charges_e": {"Hf": 5.18, "Nb": 5.95, "O": -2.57, "Zr": 5.32}}, "run_times": ["r²SCAN+rVV10 relaxation, perturbation theory with a field and Allen–Feldman sums in our DFT code, 6 runs (100 to 103 atoms): 627 to 736 s each on 16 vCPUs (AMD EPYC)."]}